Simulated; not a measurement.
{"formula": "Cu2GeSeS2", "space_group": "Imm2", "property": "relaxed structure and formation energy", "method": {"name": "r²SCAN", "program": "dft", "known_error": "On compounds other than oxides and halides in our tests, it missed measured formation enthalpies by 0.06 eV per atom and volumes by 1.6% on average. Its competing phases and elements may have used any of our builds. Put on one zero, their energies agreed within 0.13 meV per atom in nine of ten, but about one magnetic run in fifty ended in another state."}, "notes": ["A learned potential took the relaxation's first steps, and DFT finished it. No distortion of lower symmetry was looked for, except any that an order of spins or orbitals brings, so the crystal may be unstable against one.", "The hull is built from a list of measured and predicted phases of these elements, in the same method. Most of those were relaxed by a learned potential and then loosely by DFT, which in a few left the potential's cell as it was.", "In our tests the cohesive energies of 22 transition metals missed by 0.4 eV per atom on average, and a compound carries its elements' errors in proportion.", "The formation energy is relative to fcc Cu, diamond Ge, trigonal Se and orthorhombic S₈.", "Our list of phases has no other structure of this formula, so none was compared.", "r²SCAN puts Cu's and Ag's filled d levels too high, so such a compound's gap is typically 0.6 to 1.1 eV too narrow, and can close."], "caution": "Some of these results are doubtful; see the notes after them.", "structure": {"cell": {"a": 3.83, "b": 11.264, "c": 5.378}, "sites": [["Cu", "4d", 0, 0.323, 0], ["Ge", "2a", 0, 0, 0.057], ["Se", "2b", 0, 0.5, 0.2689], ["S", "4d", 0, 0.1684, 0.2734]], "relaxed_in": "r²SCAN", "before_relaxation": {"source": "a calculated one, made by putting other elements into a structure from the Materials Project or the Crystallography Open Database and relaxing it with the learned potential PET-OMat", "space_group": "Imm2", "cell": {"a": 3.877, "b": 11.384, "c": 5.399}, "sites": [["Cu", "4d", 0, 0.3223, 0], ["Ge", "2a", 0, 0, 0.0562], ["Se", "2b", 0, 0.5, 0.2663], ["S", "4d", 0, 0.1688, 0.2751]]}}, "values": {"formation_energy_eV_per_atom": -0.382, "energy_above_hull_meV_per_atom": 2, "cohesive_energy_eV_per_atom": 3.73, "band_gap_eV": 0.0, "states_at_fermi_level_per_eV_per_atom": 0.015, "unenhanced_sommerfeld_coefficient_mJ_per_K2_per_mol_of_atoms": 0.03, "density_g_per_cm3": 4.91, "volume_Å3_per_atom": 19.34, "magnetic_order": "none", "dimensions_of_bonding": 3, "is_polar": true, "nearest_neighbours_Å": {"Ge–S": 2.23, "Cu–S": 2.27, "Cu–Se": 2.46}, "neighbours": {"Cu": "3 S (2 at 2.27 and 1 at 2.28 Å) and 1 Se at 2.46 Å [CuS₃Se tetrahedron, angles 104 to 115°]", "Ge": "2 S at 2.23 Å (117° apart) and 2 Se at 2.46 Å [GeS₂Se₂ tetrahedron, angles 102 to 117°]", "Se": "2 Cu at 2.46 Å and 2 Ge at 2.46 Å", "S": "1 Ge at 2.23 Å and 3 Cu (2 at 2.27 and 1 at 2.28 Å)"}, "shortest_distances_of_other_pairs_Å": {"Cu–Ge": 3.65, "Cu–Cu": 3.69, "Ge–Ge": 3.83}, "lowest_mixture_of_other_formulas": [{"formula": "Cu5Ge2S7", "space_group": "C2", "share_of_atoms": 0.667, "formation_energy_eV_per_atom": -0.427, "structure_is_by_analogy": true}, {"formula": "Cu5Ge2Se7", "space_group": "C2", "share_of_atoms": 0.267, "formation_energy_eV_per_atom": -0.311, "structure_is_by_analogy": true}, {"formula": "GeSe2", "space_group": "P2_1/c", "share_of_atoms": 0.05, "formation_energy_eV_per_atom": -0.317, "structure_is_from": "the Materials Project"}, {"formula": "Ge", "share_of_atoms": 0.017}], "energy_above_that_mixture_meV_per_atom": 2}, "notes_on_the_results": {"notes": ["The states at the Fermi level are averaged over about 0.1 eV. The mesh of k-points doesn't resolve so few, so they and the Sommerfeld coefficient are only rough.", "Through its 1 Se and 3 S, Cu shares corners with 7 Cu (Cu–S/Se–Cu 108 to 115°) and 5 Ge. Through its 2 Se and 2 S, Ge shares corners with 10 Cu and 2 Ge (Ge–Se–Ge 102°).", "The relaxed crystal is itself among the listed phases, one from OQMD.", "No lower state came from starting with parallel spins.", "Any gap is under 0.05 eV, as the valence and conduction bands touch or nearly do."]}, "run_times": {"relaxation_and_ground_state": ["The learned potential PET-MAD, first guess at the structure, which DFT may not use (6 atoms): 10 s on 4 vCPUs (AMD EPYC).", "r²SCAN single point, 5 runs (6 atoms): from 8 s (320 k-points, light settings) to 20 s (960 k-points) on 4 vCPUs (AMD EPYC), summing to 66 s.", "r²SCAN relaxation (6 atoms, 320 k-points, 6 steps): 24 s on 4 vCPUs (AMD EPYC).", "r²SCAN single point with band energies, 2 runs (6 atoms, 432 k-points): 7 s (bands at 308 k-points) and 20 s (bands at 1,009 k-points) on 16 vCPUs (AMD EPYC).", "r²SCAN single point with band energies, 2 runs (6 atoms, 432 k-points): 9 s (bands at 7 k-points) and 10 s (bands at 18 k-points) on 4 vCPUs (AMD EPYC).", "Together these used 15 vCPU-minutes."]}}